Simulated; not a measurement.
{"formula": "Cd8Te7Se", "space_group": "F-43m", "property": "point defect", "of": {"defect": "In on Cd's site", "site": ["Cd", "16e", 0.1254, 0.1254, 0.1254]}, "method": {"name": "r²SCAN+rVV10 supercell at one k-point, searched from several starting structures in PBEsol, corrected for its size, and set against HSE06's band edges, with the energies of the states that are stable or nearly so from a larger supercell of 128 atoms", "program": "VASP 6.6.1, with our DFT code for the band edges and the permittivity, and pydefect 0.10.1 for the correction", "known_error": "Twenty donors' levels were 0.15 eV from measured ones on average, but the seven deeper than 0.1 eV were 0.4 off and the worst 1.4; formation energies were 0.5 eV off for Schottky and Frenkel pairs, nearly all in halides, and a like calculation of neutral oxygen vacancies was 0.8 eV off; those tests had no larger supercell."}, "notes": ["Only the nearest neighbours are listed, so longer bonds may be left out. An element's sites are numbered in the order in which the structure lists them.", "The remaining notes are on the crystal's structure and ground state.", "Without spin–orbit coupling, a narrow gap in r²SCAN+rVV10 of a compound of Sb, Te, Hg or Tl can be too wide as well as too narrow.", "With spin–orbit coupling a gap in r²SCAN+rVV10 is usually too narrow, so it needn't be nearer the real one than the gap without."], "caution": "The crystal's structure or ground state is in some doubt; see the notes after the results.", "structure": {"cell": {"a": 12.931}, "sites": [["Cd", "16e", 0.1254, 0.1254, 0.1254], ["Cd", "16e", 0.6201, 0.6201, 0.6201], ["Te", "4a", 0, 0, 0], ["Te", "24g", 0.5011, 0.25, 0.25], ["Se", "4b", 0.5, 0.5, 0.5]], "relaxed_in": "r²SCAN+rVV10", "starting_structure": "an ordered model of a disordered alloy, made by putting other elements into a structure from the Materials Project or the Crystallography Open Database and relaxing it with the learned potential PET-OMat"}, "values": {"host_band_gap_eV": 1.4, "stable_charges": [1, 0], "transition_levels": [{"charges": "+1/0", "above_valence_band_eV": 1.38, "below_conduction_band_eV": 0.01, "kind": "shallow donor"}], "formation_energy_with_fermi_level_at_valence_band_top_eV": {"+1": -0.84, "0": 0.54, "-1": 2.69}, "formation_energy_with_fermi_level_in_mid_gap_eV": -0.15, "growth_for_these_energies": {"favours_the_defect": "most", "chemical_potentials_from_elements_at_0_K_eV": {"In": 0.0, "Cd": -0.14}, "in_equilibrium_with": ["the phases into which the crystal would decompose, in its place", "solid CdTe from the Materials Project", "solid InSe from the Materials Project"]}}, "ground_state": {"method": "r²SCAN+rVV10", "program": "our DFT code", "energy_above_hull_meV_per_atom": 7, "magnetic_order": "none"}, "notes_on_the_results": {"notes": ["Charges from +1 to −1 were calculated, in a supercell of 64 atoms whose images lie 12.9 Å apart. There, at one mean-value k-point, away from Γ, VASP relaxed 18 defect structures with PBEsol, and then, with r²SCAN+rVV10, the best at each charge that the defect held. A relaxation stops, often at its first step in the second functional, once it is predicted to gain under 4 meV more in the first or 8 meV in the second, and that gain is counted. One that runs out of steps may have up to 50 meV left. The size correction (after Kumagai and Oba) uses a static permittivity of 10.5. Each of two sites of Cd had its own search through the charges. The numbers here are for the site Cd1, on which the defect costs least in r²SCAN+rVV10, to within 0.05 eV, at a charge of +1.", "Aligned by the mean electrostatic potential, HSE06's valence-band top lies 0.22 eV below r²SCAN+rVV10's, and its conduction-band bottom 0.21 eV above r²SCAN+rVV10's, whose gap is 0.97 eV with the supercell's settings. These values leave out spin–orbit coupling, which narrows the ground state's gap by 0.25 eV. Unless it is said below, a deep level stays put while those edges move, so its depth changes by that edge's shift.", "With r²SCAN+rVV10, VASP also relaxed the states that are stable or nearly so in a larger supercell, of 128 atoms whose images lie 18.3 Å apart, and corrected them likewise. That changed their energies by +0.01 eV at +1. The results include those changes, while the structures and any other state's energy are the first cell's. Counting from the valence-band top, the first cell alone gave (+1/0) shallow, about 0.014 eV from the conduction-band bottom by a hydrogen-like model.", "The level (+1/0) is shallow: no deeper state of its electron was found by a search that began in PBEsol, and a hydrogen-like model with a calculated band mass of 0.11 free-electron masses binds it by roughly 0.014 eV. No negative state was found to be stable in the gap (though the crossing (+1/−1) lies only 0.37 eV inside the conduction band).", "At a charge of +1, it has 4 Te at 2.82 Å, where Cd had 4 Te at 2.81 Å.", "At a charge of −1 it or the atoms near it can rearrange, but the best such structure that was found misses being stable by 0.76 eV where it comes nearest: it has 3 Te at 2.97 Å and 3 Cd at 3.14 to 3.30 Å, where Cd had 4 Te at 2.81 Å (of which 1 Te is now 4.33 Å away), and lies 2.0 Å off the site.", "These energies put the crystal 7 meV per atom above its competing phases of other formulas, which is within the functional's error, so it is taken as level with them, which narrows the chemical potentials' range or fixes them.", "At a charge of −1 the extra electrons spread widely from each of the search's usual starting structures that settled in PBEsol, whose conduction band lies too low. So four distorted starting structures were relaxed again at a k-point where that band lies 0.66 eV higher. The lowest structure that kept those electrons localised was relaxed in r²SCAN+rVV10 at the usual k-point, and kept them there too.", "The levels on the other site are only for information, and are from r²SCAN+rVV10's energies in the first supercell, counted from HSE06's valence-band top. On Cd2 it costs 0.12 eV more in mid-gap, and has (+1/0) shallow, about 0.014 eV from the conduction-band bottom by a hydrogen-like model.", "With the Fermi level less than 0.84 eV above the valence-band top its energy is below zero, so it would form until it had pushed the Fermi level back.", "The remaining notes are on the crystal's structure and ground state.", "The ground state's band edges weren't searched for again with spin–orbit coupling, so its gap with that may be too wide."]}, "run_times": {"this_property": ["Our DFT code, r²SCAN single point, 2 runs (16 atoms): 13 s (16 k-points) and 24 s (4×4×4 k-mesh) on 4 vCPUs (AMD EPYC).", "Our DFT code, r²SCAN single point with band energies, 3 runs (16 atoms): from 15 s (16 k-points, bands at 2 k-points) to 37 s (16 k-points, bands at 22 k-points) on 4 vCPUs (AMD EPYC), summing to 67 s.", "Our DFT code, HSE06 single point with band energies (16 atoms, 3×3×3 k-mesh, bands at 1 k-point): 1.8 min on 16 vCPUs (AMD EPYC).", "Our DFT code, r²SCAN DFPT Γ-point phonons, permittivity and Born charges with their ground state (16 atoms, 4×4×4 k-mesh, 6×6×6 k-mesh for the density and further k-points of its own for the field's response): 3.1 min on 16 vCPUs (AMD EPYC).", "pydefect, finite-size charge corrections, 22 runs: 2 to 4 s each on 4 vCPUs (AMD EPYC), summing to 58 s.", "Its runs, timed or not, include those on the perfect crystal, and any on an element, but not those behind its hull of competing phases."]}}